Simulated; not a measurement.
{"formula": "Ti6VSb", "space_group": "Amm2", "property": "Mössbauer parameters", "of": {"nucleus": "121Sb"}, "method": {"name": "r²SCAN", "program": "dft", "known_error": "In our tests its isomer shifts missed 16 measured ones by 0.5 mm/s on average, and its quadrupole couplings missed 83 measured ones of various elements, three of them Sb's, by 10% in the median."}, "notes": ["The parameters are for atoms at rest. Velocities are for the γ ray of 37.13 keV. The coupling is eQVzz, for the ground level's tabulated quadrupole moment Q of −543 mb (Stone, IAEA, INDC(NDS)-0833, 2021).", "The hyperfine field rests on the calculated magnetic order, leaves out its orbital and dipolar parts, and isn't given as a value. At Sb in Pd₂MnSb it was 15% too large (Phys. Rev. C 13, OSTI 7362589).", "The isomer shift is against InSb, from the density at the nucleus by a straight line that is fitted to the measured shifts of 16 sites. In our tests that line put InSb itself at +0.47 mm/s, and not at zero. How well it ranks similar crystals hasn't been tested.", "Spin–orbit coupling is left out, which can move the gradients at and beside Sb. In our tests it moved some heavy elements' by next to nothing, and Bi's in Bi₂Se₃ by over half.", "The gradients are those of the magnetic state, whose order, uneven filling of the orbitals or slight distortion can give a site a gradient or an asymmetry that the structure's symmetry forbids.", "The remaining notes are on the crystal's structure and ground state.", "r²SCAN can give a metal moments that are too large, or that the real one lacks, and can choose the wrong order."], "values": {"sites": {"Sb": {"isomer_shift_mm_per_s": 2.56, "quadrupole_coupling_mm_per_s": -1.39, "Vzz_1e21_V_per_m2": 3.16, "asymmetry": 0.69, "Vzz_axis": "along b (towards a neighbouring Ti)", "contact_hyperfine_field_T": null}}}, "structure": {"cell": {"a": 4.666, "b": 6.264, "c": 9.597}, "sites": [["Ti", "2a", 0, 0, 0], ["Ti", "2b", 0.5, 0, 0.2636], ["Ti", "4d", 0, 0.2503, 0.2399], ["Ti", "4e", 0.5, 0.2251, 0.5259], ["V", "2a", 0, 0, 0.4722], ["Sb", "2b", 0.5, 0, 0.7906]], "relaxed_in": "r²SCAN", "starting_structure": "a calculated one from the Alexandria database"}, "ground_state": {"method": "r²SCAN", "program": "dft", "energy_above_hull_meV_per_atom": 53, "magnetic_order": "antiferromagnetic"}, "notes_on_the_results": {"notes": ["At Sb the calculation gives a contact hyperfine field of size 5.2 T.", "By Löwdin's projections, Sb's valence shell holds 1.52 s and 3.93 p electrons, of which the p orbital along the axis of Vzz holds 1.29 electrons, and the two across it 1.32 each on average. These counts move charge from anions to cations, so they compare only between sites with like neighbours, and to about 0.03 electron. In our tests an imbalance of under 0.2 electron followed the gradient poorly. In a few test crystals an s electron was worth about −19 mm/s of shift, and a p electron +1.", "The remaining notes are on the crystal's structure and ground state.", "Against the structure on which the magnetic orders were first compared, the lowest one's relaxation shifts atoms by up to 0.08 Å."]}, "run_times": {"this_property": ["r²SCAN single point with electric field gradients, 2 runs (16 atoms, spin-polarised): 65 s (320 k-points) and 91 s (700 k-points) on 16 vCPUs (AMD EPYC).", "r²SCAN single point (16 atoms, 336 k-points, spin-polarised): 67 s on 16 vCPUs (AMD EPYC).", "Together these used 59 vCPU-minutes."]}}